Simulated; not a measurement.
{"formula": "NaPuO4", "space_group": "P2_1/c", "property": "band gap", "method": {"name": "HSE06, without phonons or spin–orbit coupling", "program": "dft", "known_error": "We have no test on such magnets, and in our tests on four magnetic dioxides of actinides HSE06 missed the measured gap by 0.3 eV on average."}, "notes": ["HSE06's band edges were sought on its k-mesh, at points where the ground state's bands lie at or near their edges, and where its own levels pointed to a narrower gap. So a place that symmetry doesn't fix is usually taken from those bands, and is only rough.", "Spin–orbit coupling, which is left out, splits a partly filled f shell, and may change this gap markedly.", "Coordinates of k are in the reciprocal axes of the conventional cell.", "The remaining notes are on the crystal's structure and ground state.", "A partly filled 5f shell has several states in r²SCAN, and a calculation can end in one that is up to 0.1 eV per atom above the lowest, with another gap and another ranking of the magnetic orders.", "r²SCAN puts the filled 5f levels of plutonium too high and the empty ones too low, so the real gap may be much wider than r²SCAN's, as it was by 1.5 to 2 eV in our tests of three dioxides.", "r²SCAN can choose the wrong magnetic order, or give one to a crystal that really has none."], "caution": "The crystal's structure or ground state is in some doubt; see the notes after the results.", "structure": {"cell": {"a": 5.87, "b": 5.126, "c": 6.075, "beta": 108.35}, "sites": [["Na", "2a", 0, 0, 0], ["Pu", "2d", 0.5, 0, 0.5], ["O", "4e", 0.2095, 0.1565, 0.3907], ["O", "4e", 0.3673, 0.7436, 0.658]], "relaxed_in": "r²SCAN", "starting_structure": "a calculated one from the Alexandria database"}, "values": {"band_gap_eV": 3.13, "gap_type": "indirect", "valence_top_at": "near k = (0.17, 0.25, −0.17)", "conduction_bottom_at": "zone-boundary point k = (0, 0.5, 0.5)", "least_direct_gap_eV": 3.28, "least_direct_gap_at": "near k = (0.04, 0.46, −0.14)", "band_gap_with_spin_orbit_eV": null}, "ground_state": {"method": "r²SCAN", "program": "dft", "energy_above_hull_meV_per_atom": 37, "band_gap_eV": 1.78, "band_gap_with_spin_orbit_eV": 1.09, "magnetic_order": "antiferromagnetic"}, "notes_on_the_results": {"notes": ["HSE06 with spin–orbit coupling isn't set up here for magnets. The change that the coupling makes in r²SCAN would leave a gap of 2.44 eV, but what it does to this partly filled shell there needn't hold in HSE06.", "The remaining notes are on the crystal's structure and ground state.", "The ground state's moments on plutonium are the spins alone, without the orbital moments that spin–orbit coupling brings. The real moments on plutonium, and their order, may be quite different, or they may vanish."]}, "run_times": {"this_property": ["HSE06 single point with band energies, 3 runs (12 atoms, 36 k-points, spin-polarised): from 2.6 min (bands at 1 k-point) to 4.2 min (bands at 8 k-points) on 16 vCPUs (Intel Xeon), summing to 9.6 min.", "PBEsol+U single point, 2 runs (12 atoms, 20 k-points, spin-polarised): 11 to 19 s each on 4 vCPUs (Intel Xeon).", "PBEsol+U search for the lowest filling of the orbitals (12 atoms, 20 k-points, spin-polarised, light settings): 15 s on 4 vCPUs (Intel Xeon).", "Together these used 2.6 vCPU-hours."]}}